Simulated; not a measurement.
{"formula": "K2CeScS4", "space_group": "P2/m", "property": "orbital make-up of the electronic states", "method": {"name": "r²SCAN+rVV10, with Löwdin's projections of the states", "program": "our DFT code", "known_error": "In our tests on 61 crystals, our DFT code and VASP agreed within 0.05 eV on a centre and 1 point on a share nine times in ten, but another choice of orbitals often changes a share by 10 to 60% of itself, and typically moves a centre by 0.1 eV, or by 0.3 for an early metal's d and 0.7 for a metal's p."}, "notes": ["Our DFT code projects the states on free atoms' orbitals, made orthogonal by Löwdin's method, and our own script averages over energy, so counts and shares are approximate.", "A shell's centre is the mean energy of the middle 80% of its filled states, over all its element's atoms, and its marks are the means around their 10% and 90% points. Its count includes its share of the bonds, so a formally empty shell has one too.", "Energies are from the valence-band top, and states are counted down to −12 eV, or −17 for K 3p, Ce 5d, Sc 3d and S 3p. A shell may have gaps between its marks, so its centre is a mean and needn't be a level. Weight in a distant band can pull a mark far out, and the centre too.", "The shares of the highest filled and the lowest empty state are means over any states that are degenerate with them. Those within 0.3 eV can differ, since a flatter band nearby can outweigh that state.", "The rest of the states lies in shells that aren't named, such as most elements' outer s, or in no orbital, as between the atoms. Most metals' empty p shells aren't projected on, so their neighbours' counts and shares take in part of that weight.", "The d shells of Ce and Sc are wide enough to take in part of the neighbours' states, so their weight in the filled states can be too high.", "These states are calculated without spin–orbit coupling, which would split Ce 4f.", "The remaining notes are on the crystal's structure and ground state.", "r²SCAN leaves the 4f electron of trivalent Ce at the Fermi level, which can make an insulator a metal. A partly filled 4f shell has several states in r²SCAN, and a calculation can end in one that is up to 0.1 eV per atom above the lowest.", "Beside the open 4f shell of trivalent Ce, Eu or Yb, the gap in r²SCAN+rVV10 usually opens at the 4f levels, and was 4 to 8 times too narrow in our tests on five oxides.", "r²SCAN+rVV10 can choose the wrong magnetic order, or give one to a crystal that really has none."], "caution": "The crystal's structure or ground state is in some doubt; see the notes after the results.", "structure": {"cell": {"a": 6.97, "b": 4.017, "c": 7.605, "beta": 107.61}, "sites": [["K", "1a", 0, 0, 0], ["K", "1e", 0.5, 0.5, 0], ["Ce", "1f", 0, 0.5, 0.5], ["Sc", "1g", 0.5, 0, 0.5], ["S", "2m", 0.2567, 0, 0.7055], ["S", "2n", 0.2856, 0.5, 0.3027]], "relaxed_in": "r²SCAN+rVV10", "starting_structure": "a calculated one from the Alexandria database"}, "values": {"filled_shells": {"K 3p": {"electrons_per_atom": 6.0, "centre_eV": -14.82, "lower_mark_eV": -15.2, "upper_mark_eV": -14.3}, "Ce 5d": {"electrons_per_atom": 1.8, "centre_eV": null, "lower_mark_eV": null, "upper_mark_eV": -3.0}, "Ce 4f": {"electrons_per_atom": 1.2, "centre_eV": -0.39, "lower_mark_eV": -2.7, "upper_mark_eV": 0.0}, "Sc 3d": {"electrons_per_atom": 1.5, "centre_eV": null, "lower_mark_eV": null, "upper_mark_eV": -3.0}, "S 3p": {"electrons_per_atom": 4.9, "centre_eV": -3.43, "lower_mark_eV": -4.5, "upper_mark_eV": -2.4}}, "shares_within_0.3_eV_of_the_valence_band_top_percent": {"Ce 4f": 98, "Sc 3d": 1, "the rest": 1}, "shares_within_0.3_eV_of_the_conduction_band_bottom_percent": {"Sc 3d": 54, "Ce 5d": 23, "S 3p": 7, "Ce 4f": 4, "the rest": 12}, "shares_of_the_highest_filled_state_percent": {"Ce 4f": 99}, "shares_of_the_lowest_empty_state_percent": {"Sc 3d": 52, "Ce 5d": 28, "S 3p": 7, "the rest": 13}, "other_spins_edge_below_the_valence_band_top_eV": 1.99, "other_spins_edge_above_the_conduction_band_bottom_eV": 0.06, "top_and_bottom_have_opposite_spins": false}, "ground_state": {"method": "r²SCAN+rVV10", "program": "our DFT code", "energy_above_hull_meV_per_atom": 35, "magnetic_order": "ferromagnetic", "kind_of_order_is_decided_in_this_method": false}, "notes_on_the_results": {"notes": ["Part of Ce 5d lies far down, among the s bands, which pull its lower mark down to −13.1 eV, and can pull its centre too, which comes out at −4.94 eV, so neither is given as a value.", "Part of Sc 3d lies far down, among the s bands, which pull its lower mark down to −9.5 eV, and can pull its centre too, which comes out at −3.88 eV, so neither is given as a value.", "The highest energy at which K 3p holds most of the states is −14.39 eV, and the next band begins 0.55 eV above that.", "The remaining notes are on the crystal's structure and ground state.", "The magnetic order is undecided, since the lowest states are too close to rank with confidence.", "The gap depends on the order: in r²SCAN+rVV10 and on the same k-points, another state, with opposed spins and no net moment, has a gap that is 0.05 eV wider."]}, "run_times": {"this_property": ["Our DFT code, r²SCAN+rVV10 single point with density of states (8 atoms, 256 k-points, 1,456-point k-mesh for the density of states, spin-polarised): 2.8 min on 16 vCPUs (AMD EPYC)."]}}